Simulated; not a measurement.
{"formula": "CrMnCo2", "space_group": "I4/mmm", "property": "magnetic ground state among collinear orders", "method": {"name": "r²SCAN", "program": "dft", "known_error": "On metals of V to Ni other than oxides and halides in our tests, it told rightly whether a magnet has a net moment or is an antiferromagnet in 82 of 96, made strong magnets' net moments 14% too large on average, and gave moments to 13 of 22 that have no magnetic order. Its competing phases and elements may have used any of our builds. Put on one zero, their energies agreed within 0.13 meV per atom in nine of ten, but about one magnetic run in fifty ended in another state."}, "notes": ["The moments are spins alone, and a site's is that within a sphere whose radius is about 0.4 of its atom's shortest bond.", "r²SCAN puts the magnetic metals Cr, Fe and Co too low in energy beside many of their compounds, so one that has been made can seem unstable, most of all where that element is among its competing phases.", "Plain r²SCAN's moments in the antiferromagnetic metals that we tested were about right where the measured ones are large, but 1 to 2 μB too high where those are about 2 μB or less. Plain r²SCAN also gives moments, small or large, to many metals that have no magnetic order."], "caution": "Some of these results are doubtful; see the notes after them.", "structure": {"cell": {"a": 3.524, "c": 7.743}, "sites": [["Cr", "2a", 0, 0, 0], ["Mn", "2b", 0, 0, 0.5], ["Co", "4d", 0, 0.5, 0.25]], "relaxed_in": "r²SCAN", "starting_structure": "a calculated one from the Alexandria database"}, "values": {"magnetic_order": "antiferromagnetic", "kind_of_order_is_decided_in_this_method": true, "net_moment_μB_per_formula_unit": 0.0, "site_moments_μB": {"Cr": [2.77, -2.77], "Mn": [3.32, -3.32], "Co": [1.52, -1.52]}, "list_of_orders": [{"order": "the ground state's order (spins opposed in all of the Cr–Mn pairs at 2.49 Å, none of the Co–Co pairs at 2.49 Å, half of the Co–Cr pairs at 2.62 Å and none of the Cr–Mn pairs at 3.88 Å)", "energy_meV_per_magnetic_atom": -41}, {"order": "Cr opposed to Mn and Co (spins opposed in all of the Cr–Mn pairs at 2.49 Å, none of the Co–Co pairs at 2.49 Å, all of the Co–Cr pairs at 2.62 Å and all of the Cr–Mn pairs at 3.88 Å)", "energy_meV_per_magnetic_atom": 0}, {"order": "spins opposed in all of the Cr–Mn pairs at 2.49 Å, all of the Co–Co pairs at 2.49 Å, half of the Co–Cr pairs at 2.62 Å and none of the Cr–Mn pairs at 3.88 Å (0.7 μB on Co)", "energy_meV_per_magnetic_atom": 36}, {"order": "Cr and Co opposed to Mn (spins opposed in all of the Cr–Mn pairs at 2.49 Å, none of the Co–Co pairs at 2.49 Å, none of the Co–Cr pairs at 2.62 Å and all of the Cr–Mn pairs at 3.88 Å)", "energy_meV_per_magnetic_atom": 118}]}, "ground_state": {"method": "r²SCAN", "program": "dft", "energy_above_hull_meV_per_atom": 152}, "notes_on_the_results": {"notes": ["By their coarse meshes of k-points, the list's energies can be several meV off.", "Another structure of this formula, one from Alexandria in space group P4/mmm, lies 11 meV per atom below the crystal.", "Spins are opposed in all of the Cr–Mn pairs at 2.49 Å and in half of the Co–Cr pairs at 2.62 Å.", "This is the lowest state found from 19 collinear starts. The list's distances and energies, per Cr or Mn or Co atom, are from rougher runs with fewer k-points, on the structure relaxed from parallel spins. With the two compared states relaxed and with the full k-points, this state lies 57 meV per Cr or Mn or Co atom below the state that parallel spins led to. Some spins of a parallel start turned over by themselves, so there is no relaxed parallel state to compare with. One of the rougher runs did end with its spins parallel on Cr, Mn and Co with the smaller Co opposed, at +351 on the list's scale. The list leaves out further states, from +137 up.", "In its magnetic order, a distortion shifts atoms by up to 0.08 Å, which is averaged out in the structure that is given."]}}